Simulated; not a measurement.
{"property": "adsorption energy", "adsorbate": "HCHO", "adsorbate_name": "formaldehyde", "adsorbate_formula": "CH2O", "surface": "bare NiSi(010), in the setting Pnma, whose b is the shortest axis", "series": ["Adsorption of HCHO on bare silicides and aluminides, changing the compound"], "definition": "The energy of the slab with one adsorbate, less those of the relaxed clean slab and the free adsorbate, so that a negative one means binding. It has no zero-point, thermal or spin–orbit term.", "method": "Plane-wave PAW DFT, with a dipole correction and Gaussian smearing of 0.2 eV, extrapolated to none. r²SCAN+rVV10 relaxed the slabs at a cutoff of 570 eV with a shifted 2×2 mesh, and their energies are single points with a shifted 3×3 mesh. rev-vdW-DF2, vdW-DF2 and RPBE each relaxed the lowest structure and its references again, with no search of its own (so a looser form may be lower in it) and with the slab scaled to its own lattice, at 510 eV (570 for vdW-DF2). The free adsorbate is in a box, at Γ with 0.01 eV of smearing. The DFT code's cutoffs are the middle of a smooth edge, and its single points have its search for lower electronic states. The slab's runs have no spin.", "slab": "The slab was cut from the bulk crystal, with 5 atomic layers. The lowest 2 are held at the bulk's places. Its cell has 40 Ni and 40 Si, and one adsorbate on one side, which is 0.89 per nm².", "search": "The learned potential PET-MAD with D3 and another learned potential proposed poses from 208 starts and 48 further moves. DFT took a few steps in 8 trials, and went on to relax 4. The search was for the whole molecule, and didn't look for its reactions, whose products may lie much lower. Starts were put in contact, so a barrier may lie between the gas and a structure here.", "known_errors": "This sort of face wasn't checked against measurements. On others r²SCAN+rVV10 mostly bound small adsorbates too strongly, with mean errors of 23% for atoms, radicals and CO on bare metals, 31% for other molecules there and 41% on bare conducting compounds. Against the RPA on its own structures, on Cu, Ru, Mo and TiN, r²SCAN+rVV10 bound molecules more strongly by 0.42 eV on average (44%, in 38 cases), and atoms and radicals by 0.45 eV (12%, in 17). rev-vdW-DF2 did so by 21% and 13%. In 70 random cases, two searches that were at least as thorough as this one differed by over 0.05 eV in five (by up to 1.2 eV, or about 50%), and in a sixth only one of them found a minimum with the molecule whole. So a lower structure is missed in a few per cent or more. In 25 cases, 1.3 to 2 times the area moved the energy by 0.02 eV on average (1%), and 0.19 at most. On ten metallic faces two more held layers moved CO's and O's energies by 0.06 eV on average (2%), and by 0.13 at most.", "notes": ["This five-layer slab takes a (1×2) distortion of up to 0.5 Å, which is calculated and not a measured one, and an adsorbate can change it.", "The energies here count from a higher, metastable form."], "adsorption_energy_eV": {"r²SCAN+rVV10": -2.75, "rev-vdW-DF2": -2.42, "vdW-DF2": -1.96, "RPBE": -1.82}, "agreement": "The 4 functionals agree on the sign. They span 0.93 eV, or 34% of r²SCAN+rVV10's value.", "log10_of_the_desorption_rate_per_s": {"about": "Only an estimate, which takes the binding energy for the barrier. Its prefactor of 1e15 per second is assumed, and could be off by two or three powers of ten. Each 0.1 eV of error in the energy is about another, and r²SCAN+rVV10 mostly binds too strongly, so the true rate is probably higher, and may lie outside the range. A reaction may come first.", "150 °C": {"r²SCAN+rVV10": -18, "range_over_the_functionals": [-18, -7]}, "300 °C": {"r²SCAN+rVV10": -9, "range_over_the_functionals": [-9, -1]}}, "in_r²SCAN+rVV10": {"geometry": {"about": "A bond here is a distance within 0.4 Å of the sum of two covalent radii, or 0.3 Å with H.", "binding": "Its O is bonded to 1 Si of the surface; its C is bonded to 1 Si of the surface.", "bonds_to_the_surface": {"adsorbate O (which had bonds to 1 C) to surface Si": {"ang": [1.66], "bond_index_ICOBI": [0.76]}, "adsorbate C (which had bonds to 2 H and 1 O) to surface Si": {"ang": [1.96], "bond_index_ICOBI": [0.83]}}, "height_of_its_lowest_O_over_the_outermost_Ni_and_Si_ang": 1.56, "its_most_changed_bonds_free_and_adsorbed_ang": {"C–O": [[1.198, 1.437]], "C–H": [[1.109, 1.094], [1.109, 1.097]]}, "angles_free_and_adsorbed_deg": {"at its bonded C": [[116.0, 122.0, 122.0], [107.0, 107.8, 108.4]]}, "largest_move_in_the_slab_but_for_H_ang": {"Si": 0.27}, "shortest_distance_to_its_periodic_images_ang": 8.3}, "parts_of_the_energy_eV": {"straining_the_slab": 0.28, "straining_the_adsorbate": 2.52, "joining_the_two_in_those_shapes": -5.55}, "rVV10's_term_within_the_whole_eV": -0.19, "bader_charges_e": {"net_on_the_adsorbate's_atoms": -1.46, "at_its_closest_bonds_before_and_after": {"adsorbate O (which had bonds to 1 C)": [-1.14, -1.37], "adsorbate C (which had bonds to 2 H and 1 O)": [1.1, -0.14], "surface Si": [0.27, 1.12]}}, "dipole_of_the_free_adsorbate_debye": 2.3, "work_function_clean_and_covered_eV": [4.81, 4.76], "vibrations": {"about": "Harmonic and unscaled. The slab is fixed but for atoms bonded to the adsorbate (unless 6.5 or more times as heavy as their partner), so some modes are partly the slab's. The zero-point change is with all of it fixed. The adsorbed list has only modes with over 12% of their kinetic energy on the adsorbate. Modes against the surface are rough, and those under 100 cm⁻¹ aren't listed.", "free_per_cm": [2906, 2856, 1813, 1530, 1265, 1194], "adsorbed_per_cm": [3053, 2985, 1442, 1259, 1225, 968, 736, 716, 607, 414, 214, 178, 121, 101], "change_of_zero_point_energy_on_adsorption_eV": 0.1}, "other_relaxed_structures": [{"binding": "Its O is bonded to 1 Si of the surface; its C is bonded to 1 Ni of the surface.", "closest_bonds": ["adsorbate O (which had bonds to 1 C) to surface Si, 1.67 Å", "adsorbate C (which had bonds to 2 H and 1 O) to surface Ni, 2.00 Å"], "energy_from_the_same_zero_eV": -1.92}], "structure": {"about": "In Å, from the slab's nearest atom, with z along the outward normal.", "cell_ang": [[10.179, 0.0, 0.0], [0.0, 11.095, 0.0], [0.0, 0.0, 24.0]], "adsorbate": ["C -1.42 1.62 1.64", "O -0.27 0.79 1.44", "H -2.18 1.04 2.17", "H -1.11 2.44 2.30"], "nearest_atoms_of_the_slab": ["Si 0.00 0.00 0.00", "Si -2.26 2.42 0.06", "Ni -1.59 -1.60 -0.16", "Ni -1.42 0.91 -1.61", "Ni 1.10 1.54 -1.54", "Ni -1.52 4.73 -0.21", "Ni 0.98 3.95 -0.16", "Ni 0.98 -2.18 -0.21", "Si -0.56 3.12 -1.57", "Si -4.92 -0.09 -0.06", "Si 2.70 2.56 -0.13", "Ni -4.01 3.90 -0.12"]}}, "as_the_other_functionals_relaxed_it": {"rev-vdW-DF2": {"lattice_longer_by_percent": 0.9, "bond_from_its_O_to_Si_ang": 1.68, "clean_slab's_largest_move_from_r²SCAN+rVV10's_scaled_one_ang": 0.5}, "vdW-DF2": {"lattice_longer_by_percent": 4.0, "bond_from_its_O_to_Si_ang": 1.68, "clean_slab's_largest_move_from_r²SCAN+rVV10's_scaled_one_ang": 0.5}, "RPBE": {"lattice_longer_by_percent": 1.8, "bond_from_its_O_to_Si_ang": 1.69}}, "orbital_levels_from_the_vacuum_eV": {"about": "An empty level within 1.2 eV of the vacuum is left out.", "r²SCAN+rVV10": {"free_adsorbate": {"highest_filled": -6.51, "lowest_empty": -2.29}}}, "runs_below": "They are those on the slab with its adsorbate, and any that ran out of memory. The references' had like inputs, and are left out with their warnings. The first steps were stopped after six on purpose, which the DFT code can call a failure.", "run_times": ["relaxations with a learned potential, and not DFT (84 atoms): 29 s on one shared H100.", "search for poses with the learned potential PET-MAD-S 1.6.0 and D3 (84 atoms): 872 s on 16 vCPUs (Intel Xeon).", "r²SCAN+rVV10 first steps from several poses in the DFT code, 2 runs (84 atoms): 527 to 652 s each on 8 vCPUs (AMD EPYC).", "r²SCAN+rVV10 relaxation, 2 runs (84 atoms): 203 to 597 s each on 8 vCPUs (Intel Xeon).", "r²SCAN+rVV10 forces at displaced structures, for vibrations, in the DFT code (84 atoms): 4,619 s on 8 vCPUs (Intel Xeon).", "r²SCAN+rVV10 single point, 3 runs (84 atoms): 258 to 586 s each on 8 vCPUs (AMD EPYC).", "rev-vdW-DF2 relaxation (84 atoms): 167 s on 8 vCPUs (AMD EPYC).", "rev-vdW-DF2 single point (84 atoms): 110 s on 8 vCPUs (AMD EPYC).", "vdW-DF2 relaxation (84 atoms): 274 s on 8 vCPUs (AMD EPYC).", "vdW-DF2 single point (84 atoms): 103 s on 8 vCPUs (AMD EPYC).", "RPBE relaxation (84 atoms): 291 s on 8 vCPUs (Intel Xeon).", "RPBE single point (84 atoms): 82 s on 8 vCPUs (AMD EPYC)."]}